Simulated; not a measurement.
{"formula": "BaHfF6", "space_group": "Cmme", "property": "point defect", "of": {"defect": "interstitial H"}, "method": {"name": "DD-RSH-CAM supercell at one k-point, with the atoms held where r²SCAN left them after a search in PBEsol, and corrected for its size", "program": "VASP 6.6.1, with our DFT code for the band gap and the permittivities, and pydefect 0.10.1 for the correction", "known_error": "Hydrogen's levels were 0.13 eV from measured ones on average in eight semiconductors, though in wide gaps it came out deep where a shallow state is also seen."}, "notes": ["Charges from +1 to −1 were calculated, in a supercell of 96 atoms whose images lie 10.9 Å apart. There, at one mean-value k-point, away from Γ, VASP relaxed twelve defect structures with PBEsol, and then, with r²SCAN, the best at each charge that the defect held. A relaxation stops, often at its first step in the second functional, once it is predicted to gain under 4 meV more in the first or 8 meV in the second, and that gain is counted. One that runs out of steps may have up to 50 meV left. The size correction (after Kumagai and Oba) uses a static permittivity of 8.2 to 13.3 by axis.", "Only its likeliest places were calculated, so a lower one may have been missed. Only the nearest neighbours are listed, so longer bonds may be left out.", "The remaining notes are on the crystal's structure and ground state.", "The gap of a halide in r²SCAN is typically 25 to 35% too narrow, by our tests.", "With spin–orbit coupling a gap in r²SCAN is usually too narrow, so it needn't be nearer the real one than the gap without."], "structure": {"cell": {"a": 7.578, "b": 11.487, "c": 5.459}, "sites": [["Ba", "4g", 0, 0.25, 0.4375], ["Hf", "4a", 0.25, 0, 0], ["F", "8m", 0, 0.0656, 0.1571], ["F", "16o", 0.1922, 0.1259, 0.7525]], "relaxed_in": "r²SCAN", "starting_structure": "a calculated one from the Materials Project"}, "values": {"host_band_gap_eV": 13.26, "stable_charges": [1, -1], "transition_levels": [{"charges": "+1/-1", "above_valence_band_eV": 9.11, "below_conduction_band_eV": 4.15}]}, "ground_state": {"method": "r²SCAN", "program": "our DFT code", "energy_above_hull_meV_per_atom": 9, "magnetic_order": "none"}, "notes_on_the_results": {"notes": ["VASP then ran DD-RSH-CAM on three of the defect's structures and on the perfect cell, with the atoms held. Those are the states that were stable in r²SCAN or might become so, and the hybrid hasn't tested any other charge. The valence-band top is the perfect cell's highest level, moved by r²SCAN's step from its k-point to the true top, and the gap of 13.3 eV is DD-RSH-CAM's by our DFT code. These values leave out spin–orbit coupling, which narrows the ground state's gap by 0.13 eV. DD-RSH-CAM's share of exact exchange falls from 100% at short range to 42% at long range, which is the inverse of the crystal's electronic permittivity, and is half way between at 0.3 Å. Where a band edge is made of d levels whose shell isn't full, DD-RSH-CAM's gap can be far too wide: by 1 to 3 eV in the monoxides from MnO to NiO (Liu et al., 2020, J. Phys.: Condens. Matter 32, 015502). In our tests it is 0.7 eV too wide in TiO₂, whose shell is empty, and in LiCoO₂, whose cobalt has no moment, it is 6.5 eV where HSE06 gives 4.2.", "As the Fermi level rises through the gap, the defect's charge goes from +1 to −1. (+1/−1) lies 9.11 eV above the valence-band top and 4.15 eV below the conduction-band bottom. It takes more than one electron at once (negative U), and there the charge 0 lies 0.66 eV higher.", "Counting from the valence-band top, the study from r²SCAN's energies, in HSE06's gap of 9.5 eV, has (+1/−1) at 6.21 eV. That puts (+1/−1) 3.31 eV below HSE06's conduction-band bottom.", "At a charge of +1, it has 1 F at 0.99 Å, and one F atom has moved 1.5 Å towards it. At a charge of −1, it has 1 Hf at 1.89 Å and 1 F at 2.25 Å, and one F atom has moved 0.9 Å away from it.", "The remaining notes are on the crystal's structure and ground state.", "The crystal lies 9 meV per atom above another structure of this formula, one built by analogy with a form of BaZrF₆, in space group P2_1/c."]}, "run_times": {"this_property": ["Our DFT code, r²SCAN DFPT permittivity and Born charges with their ground state (16 atoms, 48 k-points, further k-points of its own for the field's response): 11 s on 16 vCPUs (AMD EPYC).", "Our DFT code, RPA@r²SCAN dielectric matrix at one q-point with its ground state (16 atoms, 2 k-points, 991 empty bands, 150 eV screening cutoff): 15 s on 16 vCPUs (AMD EPYC).", "Our DFT code, DD-RSH-CAM single point (16 atoms, 36 k-points): 48 s on 16 vCPUs (AMD EPYC).", "Our DFT code, DD-RSH-CAM's screened stand-in single point with band energies (16 atoms, 36 k-points, bands at 4 k-points): 1.7 min on 16 vCPUs (AMD EPYC).", "Our DFT code, r²SCAN single point (16 atoms, 48 k-points): 10 s on 4 vCPUs (AMD EPYC).", "Our DFT code, HSE06 single point with band energies (16 atoms, 36 k-points, bands at 4 k-points): 68 s on 16 vCPUs (AMD EPYC).", "Our DFT code, r²SCAN single point with band energies (16 atoms, 90 k-points, bands at 4 k-points): 14 s on 4 vCPUs (AMD EPYC).", "Our DFT code, r²SCAN DFPT Γ-point phonons, permittivity and Born charges with their ground state (16 atoms, 48 k-points, further k-points of its own for the field's response): 31 s on 16 vCPUs (AMD EPYC).", "pydefect, finite-size charge corrections, 14 runs: 2 to 3 s each on 4 vCPUs, summing to 36 s.", "Its runs, timed or not, include those on the perfect crystal, and the semilocal search for the defect's structures."]}}